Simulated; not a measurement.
{"formula": "Mn3SnN", "space_group": "Pm-3m", "property": "dilute substitutional solute", "of": {"solute": "Cu"}, "method": {"name": "r²SCAN supercell, relaxed in a fixed cell and corrected for its strain", "program": "dft", "known_error": "In pure non-magnetic metals, plain r²SCAN missed 22 measured heats of solution by 0.13 eV on average and up to 0.5, 32 changes of volume by 0.6 Å³ and up to 3.8, with transition metals' the worst, and 18 bindings with a vacancy by 0.07 eV and up to 0.2, and all three heats at saturation were 0.3 to 0.7 eV too high; no compound was checked; no magnet was checked in this functional."}, "notes": ["One atom of Cu took the place of one of Sn or Mn or N in an antiferromagnetic supercell of 60 atoms that repeats every 10.0 Å, and the atoms were relaxed in the fixed cell. Each of three unlike sites was calculated.", "The values leave out spin–orbit coupling.", "The remaining notes are on the crystal's structure and ground state.", "A non-collinear magnetic order, of which none was calculated, may be lower.", "r²SCAN can give a metal moments that are too large, or that the real one lacks, and can choose the wrong order.", "r²SCAN's large moments on Mn made several metals' volumes over 5% too large in our tests."], "caution": "The crystal's structure or ground state is in some doubt; see the notes after the results.", "values": {"replaces": "Sn", "heat_of_solution_from_its_element_eV": 0.45, "chemical_potential_of_the_replaced_atom_for_that_heat_from_its_element_eV": -0.14, "heat_of_solution_at_saturation_eV": 0.7, "change_of_volume_Å3_per_solute_atom": -9.1}, "structure": {"cell": {"a": 4.087}, "sites": [["Mn", "3c", 0, 0.5, 0.5], ["Sn", "1a", 0, 0, 0], ["N", "1b", 0.5, 0.5, 0.5]], "relaxed_in": "r²SCAN", "starting_structure": "a measured one from the Crystallography Open Database"}, "ground_state": {"method": "r²SCAN", "program": "dft", "energy_above_hull_meV_per_atom": 0, "magnetic_order": "antiferromagnetic", "kind_of_order_is_decided_in_this_method": false}, "notes_on_the_results": {"notes": ["Its heat of solution on Sn is 0.45 eV, counted from fcc Cu (space group Fm-3m). That is for the growth of the host that favours the solute most, with a chemical potential, counted from the element at 0 K, of −0.14 eV for Sn, in equilibrium with solid Mn₃N₂ from the Materials Project and solid Mn₄N from the Materials Project. The heat would be 0.94 eV on Mn and 1.80 eV on N, in the growth that favours each. So those differences needn't be site preferences. The Cu prefers the site of Sn to that of Mn by 0.58 eV where the host is grown poorest in Sn or N, and the site of Sn to that of Mn by 0.35 eV where it is poorest in Mn. At saturation the heat on Sn is 0.70 eV, with chemical potentials, counted from the elements at 0 K, of −0.13 eV for Cu and −0.02 eV for Sn, in equilibrium with solid Mn₃N₂ from the Materials Project, solid MnCuSn from our own calculations and solid Mn₂Cu from our own calculations. That heat depends on how stable solid MnCuSn and solid Mn₂Cu really are, for which only a predicted structure was used. The higher the heat at saturation, the less dissolves.", "With the Cu on Sn, relaxing moves the nearest atoms: 12 Mn by 0.05 Å inwards on average. The Cu stays on the site, and as nearest neighbours has 12 Mn at 2.84 Å. By the cell's stress and the host's bulk modulus, each atom of Cu would shrink the crystal by 9.1 Å³, or 67% of a mean atom's volume. For the fixed cell's strain, 0.02 eV has been taken off its energy there. For a large misfit, larger cells changed the heats by up to 0.2 eV in our three tests, and may change them by more. The Cu has next to no moment.", "On Mn the Cu would change the volume by −0.5 Å³, and has 2 N at 2.10 Å. On N it would change the volume by +28.2 Å³, and has 6 Mn at 2.32 Å.", "No site between the atoms was calculated. Each cell was relaxed again after the Cu had been pushed 0.3 Å off its place, so that no symmetry could hold it. That gained no more than 0.02 eV. A lower form may still have been missed. Zero-point motion and the entropy of vibrations are left out.", "The remaining notes are on the crystal's structure and ground state.", "The magnetic order is undecided, since the lowest states are too close to rank with confidence.", "In its magnetic order, a distortion strains the crystal by up to 2.7%, which is averaged out in the structure that is given."]}, "run_times": {"this_property": ["Choice of a supercell: 2 s on 16 vCPUs (AMD EPYC).", "r²SCAN single point, 12 runs (spin-polarised): from 55 s (60 atoms, 3×3×3 k-mesh) to 8.5 min (60 atoms, 210 k-points) on 16 vCPUs (AMD EPYC), summing to 35 min.", "r²SCAN relaxation in a fixed cell, 9 runs (60 atoms, 3×3×3 k-mesh, spin-polarised): from 69 s (4 steps) to 3.6 min (6 steps) on 16 vCPUs (AMD EPYC), summing to 21 min.", "Together these used 15 vCPU-hours.", "Its runs, timed or not, include those on the perfect crystal, but not any shared ones behind its elements' energies and its competing phases."]}}